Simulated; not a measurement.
{"formula": "Ti5Fe6Al", "space_group": "Immm", "property": "optical response and colour of a metal", "method": {"name": "r²SCAN", "program": "dft", "known_error": "In our tests on 21 metals, its reflectance near 633 nm missed the measured one by 4 percentage points in the median, but by 19 to 28 in copper, TiN and AuAl₂, and in an earlier test by 38 in VN."}, "notes": ["The spectrum is that of independent particles, without local fields or spin–orbit coupling. The free electrons' damping isn't calculated, but taken as 0.1 eV. The transitions between bands are smeared by 0.1 eV, and their lifetimes, which would smooth peaks and dips, are left out.", "A reflectance is a flat surface's at normal incidence, and the colour is that of its mirror reflection in daylight. They and ε are means over polarisations. The film is free-standing and has that mean ε, and the sunlight is AM1.5G. The sphere is far smaller than the wavelength, and a value for a range is a mean over photon energy.", "The lowest plasmon is taken as the first energy at which ε₁ rises through zero with an ε₂ under 2, or under 5 if that zero is sharp. The strongest peak of energy loss can lie far higher. Over 8 eV ε₁ often grazes zero, so the plasmon can be many eV wide, and another zero could have counted. Its energy hasn't been tested against measurement.", "The remaining notes are on the crystal's structure and ground state.", "r²SCAN puts the magnetic metals Cr, Fe and Co too low in energy beside many of their compounds, so one that has been made can seem unstable, most of all where that element is among its competing phases."], "structure": {"cell": {"a": 4.122, "b": 5.844, "c": 12.384}, "sites": [["Ti", "2a", 0, 0, 0], ["Ti", "4i", 0, 0, 0.3395], ["Ti", "4j", 0.5, 0, 0.1684], ["Fe", "4h", 0, 0.2551, 0.5], ["Fe", "8l", 0, 0.248, 0.168], ["Al", "2d", 0.5, 0, 0.5]], "relaxed_in": "r²SCAN", "starting_structure": "a calculated one from the Alexandria database"}, "values": {"unscreened_plasma_energy_of_free_electrons_eV": 3.28, "least_unscreened_plasma_energy_over_polarisations_eV": 2.93, "polarisation_of_plasmon_and_onset": "along b", "lowest_plasmon_eV": 16.04, "interband_onset_eV": null, "reflectance_percent": {"450 nm": 61, "550 nm": 58, "633 nm": 57, "650 nm": 56}, "permittivity_at_633_nm": {"ε1": 24, "ε2": 32}, "interband_ε2": {"0.5 eV": 18, "0.75 eV": 11, "1 eV": 6.5, "1.25 eV": 18, "1.5 eV": 27, "2 eV": 33, "3 eV": 30, "5 eV": 9.7}, "colour_CIELAB": {"L*": 81, "a*": 0, "b*": -2, "C*": 2}, "sunlight_absorbed_by_an_opaque_piece_percent": 45, "daylight_through_a_10_nm_film_percent": 11, "width_of_hyperbolic_range_eV": 0.0, "absorption_of_a_small_sphere_in_water_um2_per_um3": {"400 to 700 nm": 6.5, "700 to 1350 nm": 1.9}, "mean_interband_ε2_from_800_to_2500_nm": 15}, "ground_state": {"method": "r²SCAN", "program": "dft", "energy_above_hull_meV_per_atom": 19, "magnetic_order": "none"}, "notes_on_the_results": {"notes": ["The free electrons' plasma energy is 3.28 eV (3.3 along a, 3.6 along b and 2.9 along c). The plasmon is given for light polarised along b, where the crystal conducts best. That polarisation's ε₁ first rises through zero at 0.68 eV, but with an ε₂ of 10 that is too damped to count as a plasmon. The lowest zero that is sharp, or has little loss, is the plasmon at 16.04 eV.", "Up to 8 eV, the mean ε₂ of the transitions between bands has a local peak of 38 at 2.5 eV. For light polarised along b, the ε₂ of the transitions between bands is already over 1 at 0.3 eV, the lowest energy that is looked at, so no onset is given. A clear window, in which it stays under 1 just above the plasmon, is looked for only where the plasmon lies under 5 eV.", "Between 0.5 and 5 eV, a small sphere of it in water absorbs with its most prominent peak at 0.66 eV, where its cross-section for each volume is 4.6 μm² per μm³ and ε is −1.7 + 11i for the polarisation that absorbs most. By 5 eV that cross-section has risen further, to 37. The sphere's plasmon needs ε₁ near −3.5 and a small ε₂.", "From 3.02 eV to 3.16 eV, ε₁ is negative for one polarisation and positive for another, and that is the widest of several such stretches. But to count as hyperbolic it has to be larger in size than ε₂ in both, and no such range is 0.05 eV wide. Within that stretch it comes nearest at 3.11 eV, where ε is −0.64 + 30i along a, 0.90 + 30i along b and −0.80 + 30i along c."]}, "run_times": {"this_property": ["r²SCAN single point with independent-particle optics (12 atoms, 432 k-points, 183 bands, k·p interpolation between the k-points): 3.7 min on 4 vCPUs (AMD EPYC)."]}}